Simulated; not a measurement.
{"formula": "Hf3ZrC2Sb2", "space_group": "P3m1", "property": "relaxed structure and formation energy", "method": {"name": "r²SCAN", "program": "dft", "known_error": "On compounds other than oxides and halides in our tests, it missed measured formation enthalpies by 0.06 eV per atom and volumes by 1.6% on average. Its competing phases and elements may have used any of our builds. Put on one zero, their energies agreed within 0.13 meV per atom in nine of ten, but about one magnetic run in fifty ended in another state."}, "notes": ["A learned potential took the relaxation's first steps, and DFT finished it. No distortion of lower symmetry was looked for, except any that an order of spins or orbitals brings, so the crystal may be unstable against one.", "The values with spin–orbit coupling rest on a further run, with no atom moved. All the others leave it out.", "The hull is built from a list of measured and predicted phases of these elements, in the same method. Most of those were relaxed by a learned potential and then loosely by DFT, which in a few left the potential's cell as it was.", "In our tests the cohesive energies of 22 transition metals missed by 0.4 eV per atom on average, and a compound carries its elements' errors in proportion.", "The states at the Fermi level are averaged over about 0.1 eV.", "A label such as Hf1 counts that element's sites, in the structure's order.", "Our list of phases has no other structure of this formula, so none was compared."], "values": {"formation_energy_eV_per_atom": -0.85, "energy_above_hull_meV_per_atom": 56, "cohesive_energy_eV_per_atom": 6.49, "band_gap_eV": 0.0, "states_at_fermi_level_per_eV_per_atom": 0.44, "unenhanced_sommerfeld_coefficient_mJ_per_K2_per_mol_of_atoms": 1.04, "density_g_per_cm3": 10.6, "volume_Å3_per_atom": 17.51, "magnetic_order": "none", "formation_energy_with_spin_orbit_eV_per_atom": -0.85, "band_gap_with_spin_orbit_eV": 0.0, "states_at_fermi_level_with_spin_orbit_per_eV_per_atom": 0.45, "dimensions_of_bonding": 3, "is_polar": true, "nearest_neighbours_Å": {"Hf–C": 2.29, "Zr–C": 2.35, "Hf–Sb": 2.98}, "neighbours": {"Hf1": "3 C at 2.29 Å, 3 Sb at 2.98 Å, 3 Zr at 3.12 Å and 6 Hf at 3.43 Å", "Hf2 and Hf3": "3 C at 2.31 Å, 3 Sb at 2.98 Å and 9 Hf at 3.10 to 3.43 Å", "Zr": "3 C at 2.35 Å, 3 Sb at 3.01 Å, 3 Hf at 3.12 Å and 6 Zr at 3.43 Å", "C1": "6 Hf at 2.31 Å [CHf₆ octahedron, angles 84 to 96°]", "C2": "3 Hf at 2.29 Å and 3 Zr at 2.35 Å [CHf₃Zr₃ octahedron, angles 85 to 97°]", "Sb1": "3 Hf at 2.98 Å, 3 Zr at 3.01 Å and 6 Sb at 3.43 Å [anticuboctahedron]", "Sb2": "6 Hf at 2.98 Å and 6 Sb at 3.43 Å"}, "lowest_mixture_of_other_formulas": [{"formula": "HfC", "space_group": "Fm-3m", "share_of_atoms": 0.5, "formation_energy_eV_per_atom": -1.086, "structure_is_from": "the Materials Project"}, {"formula": "HfZr2Sb3", "space_group": "Cmcm", "share_of_atoms": 0.375, "formation_energy_eV_per_atom": -0.759, "structure_is_from": "our own calculations"}, {"formula": "HfSb", "space_group": "Cmcm", "share_of_atoms": 0.125, "formation_energy_eV_per_atom": -0.624, "structure_is_from": "the Materials Project"}], "energy_above_that_mixture_meV_per_atom": 56}, "structure": {"cell": {"a": 3.429, "c": 13.759}, "sites": [["Hf", "1a", 0, 0, 0], ["Hf", "1a", 0, 0, 0.3238], ["Hf", "1b", "1/3", "2/3", 0.4971], ["Zr", "1b", "1/3", "2/3", 0.8244], ["C", "1c", "2/3", "1/3", 0.4103], ["C", "1c", "2/3", "1/3", 0.9158], ["Sb", "1a", 0, 0, 0.6593], ["Sb", "1b", "1/3", "2/3", 0.1621]], "relaxed_in": "r²SCAN", "before_relaxation": {"source": "a calculated one from the Open Quantum Materials Database", "space_group": "P3m1", "cell": {"a": 3.422, "c": 13.911}, "sites": [["Hf", "1a", 0, 0, 0], ["Hf", "1a", 0, 0, 0.3258], ["Hf", "1b", "1/3", "2/3", 0.4974], ["Zr", "1b", "1/3", "2/3", 0.8254], ["C", "1c", "2/3", "1/3", 0.4116], ["C", "1c", "2/3", "1/3", 0.9165], ["Sb", "1a", 0, 0, 0.66], ["Sb", "1b", "1/3", "2/3", 0.1631]]}}, "notes_on_the_results": {"notes": ["Through its 3 C, Hf1 shares edges with 3 Zr, and corners with 6 Hf (Hf–C–Hf 97°) and 3 Zr. Through their 3 C, Hf2 and Hf3 each share edges with 3 Hf, and corners with 9 Hf (Hf–C–Hf 96 to 180°). Through its 3 C, Zr shares edges with 3 Hf, and corners with 3 Hf and 6 Zr (Zr–C–Zr 94°). That count leaves out Sb.", "The formation energy is relative to hcp Hf, ω-Zr (lower in r²SCAN than its usual form), graphite and rhombohedral Sb.", "No lower state came from starting with parallel or opposed spins."]}, "run_times": {"relaxation_and_ground_state": ["The learned potential PET-MAD, first guess at the structure, which DFT may not use (8 atoms): 15 s on 4 vCPUs (AMD EPYC).", "r²SCAN single point, 8 runs (8 atoms): from 11 s (300 k-points, light settings) to 26 s (784 k-points) on 4 vCPUs (AMD EPYC), summing to 2.4 min.", "r²SCAN single point, 3 runs (spin-polarised, light settings): from 24 s (16 atoms, 150 k-points) to 45 s (32 atoms, 72 k-points) on 16 vCPUs (AMD EPYC), summing to 94 s.", "r²SCAN relaxation (8 atoms, 288 k-points, 5 steps): 28 s on 4 vCPUs (AMD EPYC).", "r²SCAN relaxation (8 atoms, 784 k-points, 4 steps): 15 s on 16 vCPUs (AMD EPYC).", "r²SCAN single point with band energies (8 atoms, 432 k-points, bands at 211 k-points): 16 s on 16 vCPUs (AMD EPYC).", "r²SCAN single point with density of states (8 atoms, 225 k-points, 1,800-point k-mesh for the density of states): 11 s on 16 vCPUs (AMD EPYC).", "r²SCAN+SOC single point with density of states (8 atoms, 225 k-points, 1,800-point k-mesh for the density of states): 38 s on 16 vCPUs (AMD EPYC).", "Together these used 59 vCPU-minutes."]}}